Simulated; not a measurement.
{"formula": "Ru2NbSi", "space_group": "P4/mmm", "property": "relaxed structure and formation energy", "method": {"name": "r²SCAN", "program": "dft", "known_error": "On alloys and other crystals with few anions or none in our tests, it missed measured formation enthalpies by 0.05 eV per atom and volumes by 1.5% on average. Its competing phases and elements may have used any of our builds. Put on one zero, their energies agreed within 0.13 meV per atom in nine of ten, but about one magnetic run in fifty ended in another state."}, "notes": ["A learned potential took the relaxation's first steps, and DFT finished it. No distortion of lower symmetry was looked for, except any that an order of spins or orbitals brings, so the crystal may be unstable against one.", "The hull is built from a list of measured and predicted phases of these elements, in the same method. Most of those were relaxed by a learned potential and then loosely by DFT, which in a few left the potential's cell as it was.", "In our tests the cohesive energies of 22 transition metals missed by 0.4 eV per atom on average, and a compound carries its elements' errors in proportion.", "The states at the Fermi level are averaged over about 0.1 eV.", "The formation energy is relative to hcp Ru, bcc Nb and diamond Si."], "values": {"formation_energy_eV_per_atom": -0.518, "energy_above_hull_meV_per_atom": 61, "cohesive_energy_eV_per_atom": 6.44, "band_gap_eV": 0.0, "states_at_fermi_level_per_eV_per_atom": 0.64, "unenhanced_sommerfeld_coefficient_mJ_per_K2_per_mol_of_atoms": 1.52, "density_g_per_cm3": 9.59, "volume_Å3_per_atom": 13.98, "magnetic_order": "none", "dimensions_of_bonding": 3, "is_polar": false, "nearest_neighbours_Å": {"Ru–Si": 2.51, "Ru–Nb": 2.76}, "neighbours": {"Ru": "4 Si at 2.51 Å, 4 Nb at 2.76 Å and 5 Ru (1 at 2.79 and 4 at 2.95 Å)", "Nb": "8 Ru at 2.76 Å and 4 Nb at 2.95 Å", "Si": "8 Ru at 2.51 Å [cube]"}, "shortest_distances_of_other_pairs_Å": {"Si–Si": 2.95, "Nb–Si": 3.21}, "lowest_mixture_of_other_formulas": [{"formula": "Nb2Ru5Si", "space_group": "Pbam", "share_of_atoms": 0.5, "formation_energy_eV_per_atom": -0.443, "structure_is_by_analogy": true}, {"formula": "NbRuSi", "space_group": "Pnma", "share_of_atoms": 0.375, "formation_energy_eV_per_atom": -0.732, "structure_is_by_analogy": true}, {"formula": "RuSi", "space_group": "P2_13", "share_of_atoms": 0.125, "formation_energy_eV_per_atom": -0.66, "structure_is_from": "the Materials Project"}], "energy_above_that_mixture_meV_per_atom": 61}, "structure": {"cell": {"a": 2.953, "c": 6.413}, "sites": [["Ru", "2g", 0, 0, 0.2822], ["Nb", "1c", 0.5, 0.5, 0], ["Si", "1d", 0.5, 0.5, 0.5]], "relaxed_in": "r²SCAN", "before_relaxation": {"source": "a calculated one from the Alexandria database", "space_group": "P4/mmm", "cell": {"a": 2.978, "c": 6.455}, "sites": [["Ru", "2g", 0, 0, 0.2821], ["Nb", "1c", 0.5, 0.5, 0], ["Si", "1d", 0.5, 0.5, 0.5]]}}, "notes_on_the_results": {"notes": ["Another structure of this formula, one from the Materials Project in space group Fm-3m, lies 25 meV per atom above the crystal.", "No lower state came from starting with parallel or opposed spins."]}, "run_times": {"relaxation_and_ground_state": ["The learned potential PET-MAD, first guess at the structure, which DFT may not use (4 atoms): 16 s on 4 vCPUs (AMD EPYC).", "r²SCAN single point, 9 runs: from 6 s (4 atoms, 192 k-points, spin-polarised) to 16 s (8 atoms, 288 k-points, spin-polarised, light settings) on 4 vCPUs (AMD EPYC), summing to 79 s.", "r²SCAN relaxation (4 atoms, 648 k-points, 6 steps): 13 s on 4 vCPUs (AMD EPYC).", "r²SCAN relaxation (4 atoms, 3,584 k-points, 6 steps): 10 s on 16 vCPUs (AMD EPYC).", "r²SCAN single point with band energies (4 atoms, 768 k-points, bands at 325 k-points): 10 s on 4 vCPUs (AMD EPYC).", "Together these used 11 vCPU-minutes."]}}